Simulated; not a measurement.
{"material": "ZnO with Li on 25% of the cation sites and Al on 25% of the cation sites, stress-free", "series": ["ZnO with 12 Li on cation sites and 12 X on cation sites, in a cell of 48 formula units, stress-free: the element X changes", "ZnO with n Li on cation sites and n Al on cation sites, in a cell of 48 formula units, stress-free: the number n changes"], "method": "Plane-wave PAW DFT in our DFT code, with static nuclei, in a neutral periodic cell of 48 formula units, Zn24Li12Al12O48. Structures were searched with the learned potential PET-MAD, which also proposed the steps, and relaxed on r²SCAN+rVV10's forces at the k-point (¼, ¼, ¼). Values in r²SCAN, PBEsol and LDA are each relaxed again in that functional, on its own lattice, and HSE06's are single points on the r²SCAN+rVV10 structures. Energies, gaps and charges are taken on four k-points that include Γ, after a search for lower electronic states, which also tries spin in the main method, and in the others if the gap is narrow. A gap is between the last filled and the first empty level there, a defect's included. The smooth cutoff is centred at 570 eV, or 510 eV in HSE06. The cell's size and c/a are free, and it keeps its hexagonal shape. The cations are in one fixed quasi-random arrangement. Coordinations are Hoppe's effective ones, with their weighted bond lengths. The dopants' and vacancies' sites aren't searched again in the reversed state, so it can differ in energy. Uniform reversal is a climbing elastic band on which the columns of atoms along c are held in step. The atoms are otherwise free. A barrier is its top over the starting state. That top wasn't tested for a second unstable direction, so a lower way may lie beside it. The polarisation is half the charge that a reversal moves along c, by Berry phases. Those phases, and the images' and the reversed state's energies, are at (¼, ¼, ¼). The steepest slope is the field along c at which the band's own path would run downhill throughout. Nothing is relaxed in a field, so it only estimates the intrinsic coercive field. Real films switch by nuclei and moving walls, at lower fields. The free path holds no atoms, and its barrier depends on the cell's size. It was searched with PET-MAD, on which its way between the saddles rests. The other methods have only the saddle that is highest in the main one.", "known_errors": ["The checks against measurements give mean differences, for r²SCAN+rVV10 unless another method is named. Our marks were set beforehand. A value's is in brackets, and changes between compositions or stresses have to be within 50% of their size, with 80% going the right way.", "The polarisation, against the remanent one of AlScN, AlBN, AlYN, AlGdN, GaScN and ZnMgO films: 7% off on 15 values (mark 10%); the changes are 37% off; 6 of 6 go the right way. This met our marks.", "The steepest slope of a uniform reversal's energy against its polarisation, in stress-free cells, against alloy films' coercive fields: 4.0 times as large on 9 values (mark 50%). This missed our marks. In clamped AlScN it's 6 times. Films switch by nuclei and moving walls.", "That slope's relative changes, against those of coercive fields: the changes are 39% off; 12 of 14 go the right way. This met our marks.", "Barriers have no measured values. Other dopants weren't checked, nor the effects of vacancies.", "VASP's r²SCAN+rVV10 differs by 1% on 6 barriers (of 228 meV per formula unit on average).", "In undoped crystals, on 24 barriers (of 409 meV per formula unit on average), the differences from the RPA are 3% for r²SCAN+rVV10, 4% for r²SCAN, 8% for PBEsol, 4% for LDA and 2% for HSE06.", "The free path is searched twice, the second time harder, and the lower sound one is kept. ", "Our DFT code warns that the Berry phases' mesh is coarse, but 2×2×4 k-points changed 7 polarisations by 0.2% at most.", "Another quasi-random arrangement of the dopants changed 12 uniform barriers by 4% on average, and 19 meV per formula unit at most."], "starting_state": {"r²SCAN+rVV10": {"a_A": 3.157, "c_A": 5.032, "c_over_a": 1.594, "mean_u": 0.3804, "least_and_most_buckling_of_a_column_A": [0.5, 0.75], "volume_per_cation_site_A3": 21.71, "by_element": {"Zn": {"coordination": 3.8, "bond_A": 1.953, "bader_charge_e": 1.28}, "Li": {"coordination": 3.8, "bond_A": 1.94, "bader_charge_e": 0.89}, "Al": {"coordination": 3.8, "bond_A": 1.774, "bader_charge_e": 2.56}, "O": {"coordination": 3.6, "bond_A": 1.885, "bader_charge_e": -1.5}}}, "gap_eV": {"r²SCAN+rVV10": 1.65, "HSE06": 2.78}}, "uniform_reversal": {"by the layered hexagonal structure": {"motion": "Each buckled layer flattens, and buckles the other way.", "barrier_meV_per_formula_unit": {"r²SCAN+rVV10": 60.3, "r²SCAN": 68.3, "PBEsol": 58.1, "LDA": 51.4, "HSE06": 72.6}, "polarisation_uC_per_cm2": {"r²SCAN+rVV10": 86.0, "r²SCAN": 85.4, "PBEsol": 85.7, "LDA": 88.3}, "steepest_slope_as_a_field_there_and_back_MV_per_cm": {"r²SCAN+rVV10": [15.3, 16.2], "r²SCAN": [17.1, 18.3], "PBEsol": [15.0, 15.6], "LDA": [13.7, 14.2]}, "reversed_state's_energy_meV_per_formula_unit": {"r²SCAN+rVV10": 3.0, "r²SCAN": 1.3, "PBEsol": 2.1, "LDA": 3.5}, "r²SCAN+rVV10": {"anions'_mean_travel_against_the_cations_A": 1.175, "effective_charge_of_an_anion_over_that_travel_e": -1.98, "images": {"charge_switched_uC_per_cm2": [0.0, 5.7, 13.7, 25.4, 40.4, 55.8, 89.3, 123.4, 136.0, 148.7, 159.6, 167.1, 172.0], "energy_meV_per_formula_unit": [0.0, 6.0, 22.4, 43.8, 58.0, 60.3, 58.4, 59.8, 57.4, 45.1, 24.7, 8.5, 3.0], "largest_force_left_eV_per_A": 0.03}}, "top": {"r²SCAN+rVV10": {"a_A": 3.319, "c_A": 4.38, "c_over_a": 1.319, "mean_u": 0.4543, "least_and_most_buckling_of_a_column_A": [0.15, 0.41], "volume_per_cation_site_A3": 20.9, "by_element": {"Zn": {"coordination": 4.1, "bond_A": 1.99, "bader_charge_e": 1.3}, "Li": {"coordination": 3.8, "bond_A": 1.958, "bader_charge_e": 0.89}, "Al": {"coordination": 4.2, "bond_A": 1.822, "bader_charge_e": 2.57}, "O": {"coordination": 3.9, "bond_A": 1.923, "bader_charge_e": -1.52}}}, "gap_eV": {"r²SCAN+rVV10": 1.43, "HSE06": 2.6}}}}, "lowest_free_path_found": {"search": "PET-MAD relaxed 10 paths, towards 1 reversed state. The one that was kept, by its r²SCAN+rVV10 top, began as the route by the layered hexagonal structure, taken by single columns. It has 15 high summits in PET-MAD, of which r²SCAN+rVV10 refined 2.", "barrier_meV_per_formula_unit": {"r²SCAN+rVV10": 37.5, "r²SCAN": 34.1, "PBEsol": 33.5, "LDA": 37.2, "HSE06": 30.3}, "r²SCAN+rVV10": {"barrier_eV_per_cell": 1.8, "barrier_over_the_lowest_uniform_one": 0.62, "columns_at_the_top": {"under a fifth of the way": 17, "on their way": 2, "over four fifths of the way": 5}}, "top": {"r²SCAN+rVV10": {"a_A": 3.172, "c_A": 5.072, "c_over_a": 1.599, "mean_u": 0.4461, "least_and_most_buckling_of_a_column_A": [-0.78, 0.71], "volume_per_cation_site_A3": 22.09, "by_element": {"Zn": {"coordination": 3.7, "bond_A": 1.949, "bader_charge_e": 1.28}, "Li": {"coordination": 3.6, "bond_A": 1.929, "bader_charge_e": 0.89}, "Al": {"coordination": 3.8, "bond_A": 1.772, "bader_charge_e": 2.56}, "O": {"coordination": 3.5, "bond_A": 1.879, "bader_charge_e": -1.5}}}, "gap_eV": {"r²SCAN+rVV10": 1.55, "HSE06": 2.66}}}, "changes": {"from": "ZnO, stress-free", "the barrier to uniform reversal by the layered hexagonal structure, in meV per formula unit": {"r²SCAN+rVV10": -47.3, "r²SCAN": -50.5, "PBEsol": -63.6, "LDA": -73.0, "HSE06": -58.6, "methods_agree_on_the_sign": "yes"}, "the barrier on the lowest free path found, in meV per formula unit": {"r²SCAN+rVV10": -29.4, "r²SCAN": -27.8, "PBEsol": -26.3, "LDA": -30.0, "HSE06": -25.4, "methods_agree_on_the_sign": "yes"}, "the polarisation that reverses by the layered hexagonal structure, in μC/cm²": {"r²SCAN+rVV10": 0.6, "r²SCAN": 0.5, "PBEsol": 0.1, "LDA": 0.0, "methods_agree_on_the_sign": "too close to tell"}}, "r²SCAN+rVV10_structure_at_the_top_by_the_layered_hexagonal_structure": {"cell_A": [[9.958, 0.0, 0.0], [0.0, 11.499, 0.0], [0.0, 0.0, 8.76]], "fractional_positions": {"Zn": "0.0167 0.9963 0.9971; 0.1709 0.2543 0.9949; 0.0093 0.9920 0.4631; 0.1746 0.2532 0.4642; 0.0149 0.1594 0.7153; 0.1894 0.4185 0.7377; 0.0047 0.6705 0.2325; 0.0065 0.4974 0.4940; 0.9911 0.6722 0.7339; 0.3266 0.1547 0.2258; 0.4954 0.4117 0.2165; 0.4899 0.2505 0.5148; 0.4903 0.9270 0.2150; 0.4943 0.9435 0.7495; 0.8430 0.2404 0.9810; 0.6581 0.0018 0.4687; 0.8354 0.2432 0.4725; 0.6699 0.1609 0.7417; 0.8333 0.4084 0.7341; 0.6579 0.4926 0.9642; 0.8303 0.9251 0.2091; 0.6589 0.4964 0.4935; 0.8310 0.7557 0.4654; 0.6810 0.6687 0.7467", "Li": "0.0206 0.1577 0.2412; 0.1635 0.4191 0.2263; 0.1719 0.9102 0.2346; 0.1689 0.9266 0.7271; 0.3157 0.0023 0.9644; 0.3258 0.9984 0.4938; 0.3229 0.1619 0.7315; 0.4900 0.4226 0.7429; 0.3276 0.4918 0.0219; 0.3379 0.6473 0.7533; 0.6660 0.9975 0.9896; 0.8383 0.7551 0.9964", "Al": "0.0050 0.5027 0.9781; 0.1721 0.7489 0.9528; 0.1750 0.7495 0.5161; 0.4937 0.2513 0.9594; 0.4982 0.7503 0.9555; 0.3344 0.6723 0.2097; 0.3349 0.5028 0.4696; 0.4959 0.7516 0.5096; 0.6582 0.1734 0.2167; 0.8316 0.4227 0.2230; 0.6600 0.6656 0.2180; 0.8357 0.9220 0.7499", "O": "0.0032 0.9931 0.2193; 0.1685 0.2583 0.2194; 0.0016 0.1650 0.4623; 0.1764 0.4359 0.4492; 0.9845 0.9909 0.6999; 0.1675 0.2597 0.6966; 0.0070 0.1639 0.9524; 0.1601 0.4318 0.9674; 0.9838 0.5017 0.1910; 0.1774 0.7374 0.1907; 0.0195 0.6726 0.4667; 0.1692 0.8924 0.4704; 0.9949 0.5019 0.7336; 0.1755 0.7310 0.7249; 0.0157 0.6609 0.9632; 0.1608 0.8963 0.9471; 0.3234 0.9925 0.1941; 0.5051 0.2466 0.1826; 0.3408 0.1646 0.4558; 0.4908 0.4212 0.4459; 0.3297 0.0021 0.7163; 0.5125 0.2566 0.7406; 0.3403 0.1783 0.9604; 0.4918 0.4105 0.9738; 0.3396 0.5208 0.2296; 0.4988 0.7344 0.1952; 0.3364 0.6782 0.4487; 0.5046 0.8946 0.4523; 0.3419 0.5064 0.6686; 0.5026 0.7408 0.7205; 0.3382 0.6773 0.9755; 0.5150 0.8983 0.9672; 0.6632 0.0174 0.2109; 0.8059 0.2689 0.2082; 0.6576 0.1749 0.4332; 0.8346 0.4263 0.4361; 0.6802 0.9948 0.7078; 0.8329 0.2472 0.7061; 0.6590 0.1746 0.9794; 0.8438 0.4240 0.9773; 0.6790 0.5095 0.2053; 0.8181 0.7390 0.2200; 0.6400 0.6690 0.4390; 0.8262 0.9185 0.4554; 0.6725 0.5037 0.7177; 0.8313 0.7659 0.7030; 0.6527 0.6687 0.9796; 0.8344 0.9157 0.9563"}}, "run_times": ["one route's r²SCAN+rVV10 relaxations and elastic bands in our DFT code, with starts and steps from PET-MAD (96 atoms): 686 s on 8 vCPUs (AMD EPYC 9755).", "a search for paths with PET-MAD, and its r²SCAN+rVV10 saddles in our DFT code, 2 runs (96 atoms): 2,669 to 4,691 s each on 16 vCPUs (AMD EPYC 9755, Intel Xeon 6975P-C).", "r²SCAN+rVV10 single points in our DFT code, with a search for lower electronic states and Bader charges (96 atoms): 635 s on 8 vCPUs (AMD EPYC 9755).", "the phases, bands and saddle relaxed again in r²SCAN, in our DFT code, with steps from PET-MAD (96 atoms): 526 s on 8 vCPUs (AMD EPYC 9755).", "r²SCAN single points in our DFT code, with a search for lower electronic states (96 atoms): 160 s on 8 vCPUs (AMD EPYC 9755).", "the phases, bands and saddle relaxed again in PBEsol, in our DFT code, with steps from PET-MAD (96 atoms): 352 s on 8 vCPUs (AMD EPYC 9755).", "PBEsol single points in our DFT code, with a search for lower electronic states (96 atoms): 127 s on 8 vCPUs (AMD EPYC 9755).", "the phases, bands and saddle relaxed again in LDA, in our DFT code, with steps from PET-MAD (96 atoms): 699 s on 8 vCPUs (AMD EPYC 9755).", "LDA single points in our DFT code, with a search for lower electronic states (96 atoms): 103 s on 8 vCPUs (AMD EPYC 9755).", "HSE06 single points in our DFT code, with a search for lower electronic states (96 atoms): 35 s on one H100.", "r²SCAN+rVV10 single points in our DFT code, with a search for lower electronic states and Berry phases (96 atoms): 271 s on 8 vCPUs (AMD EPYC 9755).", "r²SCAN single points in our DFT code, with a search for lower electronic states and Berry phases (96 atoms): 168 s on 8 vCPUs (AMD EPYC 9755).", "PBEsol single points in our DFT code, with a search for lower electronic states and Berry phases (96 atoms): 118 s on 8 vCPUs (AMD EPYC 9755).", "LDA single points in our DFT code, with a search for lower electronic states and Berry phases (96 atoms): 160 s on 8 vCPUs (AMD EPYC 9755)."]}